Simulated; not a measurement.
{"formula": "Mg2Ni2Zn", "space_group": "Immm", "property": "relaxed structure and formation energy", "method": {"name": "r²SCAN", "program": "dft", "known_error": "On alloys and other crystals with few anions or none in our tests, it missed measured formation enthalpies by 0.05 eV per atom and volumes by 1.5% on average. Its competing phases and elements may have used any of our builds. Put on one zero, their energies agreed within 0.13 meV per atom in nine of ten, but about one magnetic run in fifty ended in another state."}, "notes": ["A learned potential took the relaxation's first steps, and DFT finished it. No distortion of lower symmetry was looked for, except any that an order of spins or orbitals brings, so the crystal may be unstable against one.", "The hull is built from a list of measured and predicted phases of these elements, in the same method. Most of those were relaxed by a learned potential and then loosely by DFT, which in a few left the potential's cell as it was.", "In our tests the cohesive energies of 22 transition metals missed by 0.4 eV per atom on average, and a compound carries its elements' errors in proportion.", "The states at the Fermi level are averaged over about 0.1 eV.", "The formation energy is relative to hcp Mg, ferromagnetic fcc Ni and hcp Zn.", "Our list of phases has no other structure of this formula, so none was compared."], "values": {"formation_energy_eV_per_atom": -0.159, "energy_above_hull_meV_per_atom": 54, "cohesive_energy_eV_per_atom": 3.0, "band_gap_eV": 0.0, "states_at_fermi_level_per_eV_per_atom": 0.43, "unenhanced_sommerfeld_coefficient_mJ_per_K2_per_mol_of_atoms": 1.01, "density_g_per_cm3": 5.17, "volume_Å3_per_atom": 14.86, "magnetic_order": "none", "dimensions_of_bonding": 3, "is_polar": false, "nearest_neighbours_Å": {"Ni–Ni": 2.34, "Ni–Zn": 2.38, "Mg–Ni": 2.65}, "neighbours": {"Mg": "6 Ni (2 at 2.65 and 4 at 2.71 Å), 4 Zn (2 at 2.96 and 2 at 2.98 Å) and 5 Mg (1 at 3.01 and 4 at 3.29 Å)", "Ni": "2 Ni at 2.34 and 2.79 Å, 2 Zn at 2.38 Å and 6 Mg (2 at 2.65 and 4 at 2.71 Å)", "Zn": "4 Ni at 2.38 Å and 8 Mg (4 at 2.96 and 4 at 2.98 Å) [distorted icosahedron]"}, "shortest_distances_of_other_pairs_Å": {"Zn–Zn": 3.85}, "lowest_mixture_of_other_formulas": [{"formula": "Mg3Ni2Zn", "space_group": "Fd-3m", "share_of_atoms": 0.4, "formation_energy_eV_per_atom": -0.191, "structure_is_by_analogy": true}, {"formula": "MgNiZn", "space_group": "Imma", "share_of_atoms": 0.4, "formation_energy_eV_per_atom": -0.257, "structure_is_by_analogy": true}, {"formula": "MgNi2", "space_group": "P6_3/mmc", "share_of_atoms": 0.2, "formation_energy_eV_per_atom": -0.167, "structure_is_from": "the Materials Project"}], "energy_above_that_mixture_meV_per_atom": 54}, "structure": {"cell": {"a": 3.851, "b": 5.132, "c": 7.52}, "sites": [["Mg", "4i", 0, 0, 0.2997], ["Ni", "4g", 0, 0.272, 0], ["Zn", "2b", 0, 0.5, 0.5]], "relaxed_in": "r²SCAN", "before_relaxation": {"source": "a calculated one from the Alexandria database", "space_group": "Immm", "cell": {"a": 3.925, "b": 5.178, "c": 7.563}, "sites": [["Mg", "4i", 0, 0, 0.3006], ["Ni", "4g", 0, 0.2718, 0], ["Zn", "2b", 0, 0.5, 0.5]]}}, "notes_on_the_results": {"notes": ["No lower state came from starting with parallel spins."]}, "run_times": {"relaxation_and_ground_state": ["The learned potential PET-OMat, first guess at the structure, which DFT may not use (5 atoms): 11 s on 4 vCPUs (AMD EPYC).", "r²SCAN single point, 5 runs (5 atoms): from 6 s (576 k-points, light settings) to 12 s (576 k-points, spin-polarised, light settings) on 4 vCPUs, summing to 47 s.", "r²SCAN relaxation (5 atoms, 576 k-points, 5 steps): 11 s on 4 vCPUs (AMD EPYC).", "r²SCAN single point with band energies (5 atoms, 600 k-points, bands at 514 k-points): 16 s on 4 vCPUs (AMD EPYC).", "Together these used 5.7 vCPU-minutes."]}}